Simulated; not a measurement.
{"formula": "Ca3PdIn3Si2", "space_group": "P-62m", "property": "orbital make-up of the electronic states", "method": {"name": "r²SCAN, with Löwdin's projections of the states", "program": "our DFT code", "known_error": "In our tests on 61 crystals, our DFT code and VASP agreed within 0.05 eV on a centre and 1 point on a share nine times in ten, but another choice of orbitals often changes a share by 10 to 60% of itself, and typically moves a centre by 0.1 eV, or by 0.3 for an early metal's d and 0.7 for a metal's p."}, "notes": ["Our DFT code projects the states on free atoms' orbitals, made orthogonal by Löwdin's method, and our own script averages over energy, so counts and shares are approximate.", "A shell's centre is the mean energy of the middle 80% of its filled states, over all its element's atoms, and its marks are the means around their 10% and 90% points. Its count includes its share of the bonds, so a formally empty shell has one too.", "Energies are from the Fermi level, and states are counted down to −12 eV, or −17 for In 5s, In 5p and Si 3p. A shell may have gaps between its marks, so its centre is a mean and needn't be a level. Weight in a distant band can pull a mark far out, and the centre too.", "Densities of states are of both spins, and are converged to about 5%, except beside narrow peaks and in dips. Those at the Fermi level are averaged over about 0.1 eV, so beside a steep edge they take in its tail.", "The rest of the states lies in shells that aren't named, such as most elements' outer s, or in no orbital, as between the atoms. Most metals' empty p shells aren't projected on, so their neighbours' counts and shares take in part of that weight.", "The empty d shell of Ca is projected on for the shares, and not for the counts.", "The d shell of Ca is wide enough to take in part of the neighbours' states, so its weight at the Fermi level can be too high.", "These states are calculated without spin–orbit coupling, which would split In 5p."], "structure": {"cell": {"a": 7.279, "c": 4.427}, "sites": [["Ca", "3f", 0.4173, 0, 0], ["Pd", "1a", 0, 0, 0], ["In", "3g", 0.7524, 0, 0.5], ["Si", "2d", "1/3", "2/3", 0.5]], "relaxed_in": "r²SCAN", "starting_structure": "a calculated one from the Alexandria database"}, "values": {"filled_shells": {"Pd 4d": {"electrons_per_atom": 9.4, "centre_eV": -3.03, "lower_mark_eV": -3.9, "upper_mark_eV": -2.2}, "In 5s": {"electrons_per_atom": 1.2, "centre_eV": -5.8, "lower_mark_eV": -8.7, "upper_mark_eV": -1.6}, "In 5p": {"electrons_per_atom": 2.4, "centre_eV": -2.85, "lower_mark_eV": -7.3, "upper_mark_eV": -0.4}, "Si 3p": {"electrons_per_atom": 3.6, "centre_eV": -2.07, "lower_mark_eV": -5.2, "upper_mark_eV": -0.6}}, "states_at_the_fermi_level_per_eV_per_atom": 0.26, "mean_states_per_eV_per_atom_in_ranges_from_the_fermi_level": {"−1.5 to 0 eV": 0.48, "−0.3 to 0 eV": 0.38, "0 to 0.3 eV": 0.21, "0 to 1.5 eV": 0.29}, "shares_at_the_fermi_level_percent": {"In 5p": 36, "Ca 3d": 26, "Si 3p": 23, "In 5s": 6, "Pd 4d": 3, "the rest": 7}, "states_at_the_fermi_level_per_eV_per_atom_of_its_element": {"Ca 3d": 0.2, "Pd 4d": 0.06, "In 5s": 0.048, "In 5p": 0.28, "Si 3p": 0.27}}, "ground_state": {"method": "r²SCAN", "program": "our DFT code", "energy_above_hull_meV_per_atom": 63, "magnetic_order": "none"}, "notes_on_the_results": {"notes": ["Within 1.5 eV of the Fermi level the density of states, per eV and atom and averaged over about 0.1 eV, is highest (0.60) at −0.40 eV. Within 1.5 eV of the Fermi level it is lowest (0.14) at +0.35 eV."]}, "run_times": {"this_property": ["Our DFT code, r²SCAN single point with density of states, 2 runs (9 atoms, 288 k-points, 1,815-point k-mesh for the density of states): 20 to 25 s each on 16 vCPUs (AMD EPYC).", "Of these, the runs added for the analysis of the shells (methods run: r²SCAN) used 5.3 vCPU-minutes.", "Of these, the runs added for the analysis of the Fermi level (methods run: r²SCAN) used 6.7 vCPU-minutes.", "A calculation may also rest on runs that weren't added for it."]}}